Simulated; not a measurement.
{"formula": "Hf2Pd6Au", "space_group": "C2/m", "property": "relaxed structure and formation energy", "method": {"name": "r²SCAN", "program": "dft", "known_error": "On alloys and other crystals with few anions or none in our tests, it missed measured formation enthalpies by 0.05 eV per atom and volumes by 1.5% on average. Its competing phases and elements may have used any of our builds. Put on one zero, their energies agreed within 0.13 meV per atom in nine of ten, but about one magnetic run in fifty ended in another state."}, "notes": ["A learned potential took the relaxation's first steps, and DFT finished it. No distortion of lower symmetry was looked for, except any that an order of spins or orbitals brings, so the crystal may be unstable against one.", "The values with spin–orbit coupling rest on a further run, with no atom moved. All the others leave it out.", "The hull is built from a list of measured and predicted phases of these elements, in the same method. Most of those were relaxed by a learned potential and then loosely by DFT, which in a few left the potential's cell as it was.", "In our tests the cohesive energies of 22 transition metals missed by 0.4 eV per atom on average, and a compound carries its elements' errors in proportion.", "The states at the Fermi level are averaged over about 0.1 eV.", "A label such as Pd1 counts that element's sites, in the structure's order.", "The formation energy is relative to hcp Hf, fcc Pd (ferromagnetic in r²SCAN, unlike the real metal; the moments lower that metal by about 10 meV per Pd atom) and fcc Au.", "Our list of phases has no other structure of this formula, so none was compared."], "values": {"formation_energy_eV_per_atom": -0.693, "energy_above_hull_meV_per_atom": 94, "cohesive_energy_eV_per_atom": 5.22, "band_gap_eV": 0.0, "states_at_fermi_level_per_eV_per_atom": 0.61, "unenhanced_sommerfeld_coefficient_mJ_per_K2_per_mol_of_atoms": 1.45, "density_g_per_cm3": 13.66, "volume_Å3_per_atom": 16.11, "magnetic_order": "none", "formation_energy_with_spin_orbit_eV_per_atom": -0.698, "band_gap_with_spin_orbit_eV": 0.0, "states_at_fermi_level_with_spin_orbit_per_eV_per_atom": 0.62, "dimensions_of_bonding": 3, "is_polar": false, "nearest_neighbours_Å": {"Hf–Pd": 2.74, "Pd–Pd": 2.78, "Pd–Au": 2.81}, "neighbours": {"Hf": "10 Pd at 2.74 to 2.91 Å and 2 Au at 2.91 Å [cuboctahedron]", "Pd1": "3 Hf (1 at 2.80 and 2 at 2.82 Å), 1 Au at 2.81 Å and 8 Pd (2 at 2.81, 5 at 2.84 and 1 at 2.86 Å) [cuboctahedron]", "Pd2": "5 Pd (2 at 2.83 and 3 at 2.84 Å), 3 Au (2 at 2.83 and 1 at 2.86 Å) and 4 Hf (2 at 2.86, 1 at 2.88 and 1 at 2.91 Å) [cuboctahedron]", "Pd3": "3 Hf (1 at 2.74 and 2 at 2.77 Å) and 9 Pd at 2.78 to 2.87 Å [cuboctahedron]", "Au": "8 Pd (2 at 2.81, 4 at 2.83 and 2 at 2.86 Å) and 4 Hf at 2.91 Å [cuboctahedron]"}, "lowest_mixture_of_other_formulas": [{"formula": "HfPd3", "space_group": "P6_3/mmc", "share_of_atoms": 0.667, "formation_energy_eV_per_atom": -0.881, "structure_is_from": "the Materials Project"}, {"formula": "HfPd3Au2", "space_group": "Cmmm", "share_of_atoms": 0.333, "formation_energy_eV_per_atom": -0.599, "structure_is_by_analogy": true}], "energy_above_that_mixture_meV_per_atom": 94}, "structure": {"cell": {"a": 9.018, "b": 4.013, "c": 8.453, "beta": 108.55}, "sites": [["Hf", "4i", 0.3246, 0, 0.7655], ["Pd", "4i", 0.0027, 0, 0.3328], ["Pd", "4i", 0.3346, 0, 0.1095], ["Pd", "4i", 0.3373, 0, 0.4459], ["Au", "2a", 0, 0, 0]], "relaxed_in": "r²SCAN", "before_relaxation": {"source": "a calculated one from the Alexandria database", "space_group": "C2/m", "cell": {"a": 9.078, "b": 4.05, "c": 8.517, "beta": 108.46}, "sites": [["Hf", "4i", 0.3244, 0, 0.7654], ["Pd", "4i", 0.003, 0, 0.3328], ["Pd", "4i", 0.3348, 0, 0.1097], ["Pd", "4i", 0.337, 0, 0.4455], ["Au", "2a", 0, 0, 0]]}}, "notes_on_the_results": {"notes": ["No lower state came from starting with parallel or opposed spins."]}, "run_times": {"relaxation_and_ground_state": ["The learned potential PET-MAD, first guess at the structure, which DFT may not use (9 atoms): 5 s on 4 vCPUs (AMD EPYC).", "r²SCAN single point, 4 runs (9 atoms): from 20 s (72 k-points, spin-polarised) to 30 s (288 k-points, light settings) on 4 vCPUs (Intel Xeon), summing to 1.7 min.", "r²SCAN single point, 9 runs: from 8 s (9 atoms, 240 k-points, spin-polarised, light settings) to 38 s (18 atoms, 144 k-points, spin-polarised, light settings) on 16 vCPUs, summing to 2.9 min.", "r²SCAN relaxation (9 atoms, 288 k-points, 5 steps): 10 s on 16 vCPUs (Intel Xeon).", "r²SCAN single point with band energies (9 atoms, 320 k-points, bands at 432 k-points): 11 s on 16 vCPUs (AMD EPYC).", "r²SCAN single point with density of states (9 atoms, 144 k-points, 1,152-point k-mesh for the density of states): 20 s on 16 vCPUs (Intel Xeon).", "r²SCAN+SOC single point with density of states (9 atoms, 144 k-points, 1,152-point k-mesh for the density of states): 53 s on 16 vCPUs (Intel Xeon).", "Together these used 79 vCPU-minutes."]}}